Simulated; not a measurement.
{"formula": "Tl2Hg3S4", "space_group": "C2/c", "property": "formation and cohesive energy", "units": {"formation energy": "eV per atom", "cohesive energy": "eV per atom"}, "notes": ["The measured volume is a single paper's, mostly at room temperature, and other papers' can differ from it by 1 or 2%.", "These energies are for 0 K, without zero-point motion, and without spin–orbit coupling unless their method names it.", "The starting structure is a measured one from the Crystallography Open Database, with 18 atoms in the primitive cell.", "A method without structure_from relaxed the crystal itself. Its time sums all of its runs on this crystal, with any search of magnetic orders. A method with structure_from starts from that ground state, whose runs its time leaves out, and so does one with relaxed_again_from, which then relaxes the crystal by its own method. Runs on elements and free atoms, which many crystals share, are mostly left out too. Machines differ, so like runs' times can differ severalfold. K-points are counted before symmetry."], "caution": "Some of these results are doubtful; see the notes after them.", "calculated": {"the local density approximation": [{"method": "LDA", "program": "our DFT code", "notes": ["Its PAW files were made for PBE, and in tests two programs' LDA formation energies typically differed by 0.01 eV per atom, and by 0.02 in oxides."], "values": {"formation energy": -0.23}, "volume_above_measured_percent": -5.7, "vCPU_hours": 0.12, "longest_run": "Our DFT code, LDA relaxation (18 atoms, 24 k-points, 9 steps): 26 s on 4 vCPUs (AMD EPYC)"}], "GGAs": [{"method": "BLYP", "program": "our DFT code", "caution": "Some of these results are doubtful; see the notes after them.", "values": {"formation energy": -0.173}, "volume_above_measured_percent": 52.6, "vCPU_hours": 0.45, "longest_run": "Our DFT code, BLYP relaxation (18 atoms, 24 k-points, 15 steps): 69 s on 4 vCPUs (AMD EPYC)"}, {"method": "PBE", "program": "VASP 6.6.1", "caution": "Some of these results are doubtful; see the notes after them.", "values": {"formation energy": -0.229}, "volume_above_measured_percent": 18.4, "notes_on_the_results": {"notes": ["Its formation energy is from hcp Tl (space group P6_3/mmc), simple cubic Hg (space group Pm-3m, not its usual form) and orthorhombic S₈ (space group Fddd)."]}}, {"method": "PBE", "program": "our DFT code", "caution": "Some of these results are doubtful; see the notes after them.", "values": {"formation energy": -0.23}, "volume_above_measured_percent": 18.2, "vCPU_hours": 0.26, "longest_run": "Our DFT code, PBE relaxation (18 atoms, 24 k-points, 12 steps): 46 s on 4 vCPUs (AMD EPYC)"}, {"method": "PBEsol", "program": "our DFT code", "values": {"formation energy": -0.231}, "volume_above_measured_percent": 0.3, "vCPU_hours": 0.19, "longest_run": "Our DFT code, PBEsol relaxation (18 atoms, 24 k-points, 10 steps): 32 s on 4 vCPUs (AMD EPYC)"}, {"method": "PBEsol", "program": "VASP 6.6.1", "values": {"formation energy": -0.228}, "volume_above_measured_percent": 0.4}, {"method": "revPBE", "program": "our DFT code", "caution": "Some of these results are doubtful; see the notes after them.", "values": {"formation energy": -0.174}, "volume_above_measured_percent": 53.3, "vCPU_hours": 0.41, "longest_run": "Our DFT code, revPBE relaxation (18 atoms, 24 k-points, 14 steps): 61 s on 4 vCPUs (AMD EPYC)"}, {"method": "RPBE", "program": "our DFT code", "caution": "Some of these results are doubtful; see the notes after them.", "values": {"formation energy": -0.167}, "volume_above_measured_percent": 57.7, "vCPU_hours": 0.29, "longest_run": "Our DFT code, RPBE relaxation (18 atoms, 24 k-points, 14 steps): 63 s on 4 vCPUs (AMD EPYC)"}], "GGAs with dispersion forces": [{"method": "BEEF-vdW", "program": "VASP 6.6.1", "caution": "Some of these results are doubtful; see the notes after them.", "values": {"formation energy": -0.176}, "volume_above_measured_percent": 23.8, "notes_on_the_results": {"notes": ["Its formation energy is from hcp Tl (space group P6_3/mmc), fcc Hg (space group Fm-3m, not its usual form; BEEF-vdW hardly binds mercury, so this is a much expanded insulator, and not the metal) and orthorhombic S₈ (space group Fddd)."]}}, {"method": "optB86b-vdW", "program": "VASP 6.6.1", "values": {"formation energy": -0.239}, "volume_above_measured_percent": 3.5}, {"method": "optB88-vdW", "program": "VASP 6.6.1", "values": {"formation energy": -0.245}, "volume_above_measured_percent": 7.2}, {"method": "PBE+D3", "program": "our DFT code", "values": {"formation energy": -0.245}, "volume_above_measured_percent": 2.8, "vCPU_hours": 0.24, "longest_run": "Our DFT code, PBE+D3 relaxation (18 atoms, 24 k-points, 9 steps): 27 s on 4 vCPUs (AMD EPYC)"}, {"method": "rev-vdW-DF2", "program": "VASP 6.6.1", "values": {"formation energy": -0.239}, "volume_above_measured_percent": 4.8}, {"method": "revPBE+D3", "program": "our DFT code", "values": {"formation energy": -0.255}, "volume_above_measured_percent": 0.5, "vCPU_hours": 0.13, "longest_run": "Our DFT code, revPBE+D3 relaxation (18 atoms, 24 k-points, 9 steps): 30 s on 4 vCPUs (AMD EPYC)"}, {"method": "rVV10", "program": "VASP 6.6.1", "values": {"formation energy": -0.226}, "volume_above_measured_percent": 7.9}, {"method": "vdW-DF-cx", "program": "VASP 6.6.1", "values": {"formation energy": -0.234}, "volume_above_measured_percent": 0.1}, {"method": "vdW-DF2", "program": "VASP 6.6.1", "caution": "Some of these results are doubtful; see the notes after them.", "values": {"formation energy": -0.192}, "volume_above_measured_percent": 26.7}, {"method": "vdW-DF3-opt2", "program": "VASP 6.6.1", "values": {"formation energy": -0.239}, "volume_above_measured_percent": 3.3}], "meta-GGAs": [{"method": "LAK", "program": "VASP 6.6.1", "values": {"formation energy": -0.259}, "volume_above_measured_percent": 19.7}, {"method": "MS2", "program": "VASP 6.6.1", "values": {"formation energy": -0.211}, "volume_above_measured_percent": 3.9}, {"method": "OFR2", "program": "VASP 6.6.1", "notes": ["In our tests this functional took one or more elements, which it isn't run on, to energies that seem too low by over 0.1 eV per atom. A compound could do the same."], "values": {"formation energy": -0.276}, "volume_above_measured_percent": 2.3}, {"method": "revTPSS", "program": "VASP 6.6.1", "notes": ["In our tests this functional took one or more elements, which it isn't run on, to energies that seem too low by over 0.1 eV per atom. A compound could do the same."], "values": {"formation energy": -0.209}, "volume_above_measured_percent": 2.9}, {"method": "r²SCAN", "program": "our DFT code", "values": {"formation energy": -0.314, "cohesive energy": 2.24}, "volume_above_measured_percent": 7.3, "vCPU_hours": 0.2, "longest_run": "Our DFT code, r²SCAN single point (18 atoms, 24 k-points, spin-polarised): 15 s on 4 vCPUs (AMD EPYC)"}, {"method": "r²SCAN", "program": "VASP 6.6.1", "values": {"formation energy": -0.316, "cohesive energy": 2.23}, "volume_above_measured_percent": 7.2}, {"method": "r²SCAN", "program": "ABINIT 10.8.3", "values": {"formation energy": -0.309}, "volume_above_measured_percent": 7.3}, {"method": "r²SCAN+D3", "program": "our DFT code", "values": {"formation energy": -0.317}, "volume_above_measured_percent": 2.5, "vCPU_hours": 0.44, "longest_run": "Our DFT code, r²SCAN+D3 single point with band energies (18 atoms, 24 k-points, bands at 34 k-points): 24 s on 16 vCPUs (AMD EPYC)"}, {"method": "r²SCAN+D4", "program": "our DFT code", "values": {"formation energy": -0.318}, "volume_above_measured_percent": 3.8, "vCPU_hours": 0.3, "longest_run": "Our DFT code, r²SCAN+D4 relaxation (18 atoms, 100 k-points, 2 steps): 24 s on 16 vCPUs (Intel Xeon)"}, {"method": "r²SCAN+rVV10", "program": "our DFT code", "values": {"formation energy": -0.31, "cohesive energy": 2.45}, "volume_above_measured_percent": 1.5, "vCPU_hours": 0.21, "H100_GPU_hours": 0.00084, "longest_run": "Our DFT code, r²SCAN+rVV10 single point with band energies (18 atoms, 24 k-points, bands at 17 k-points): 44 s on 4 vCPUs (AMD EPYC 7R43)"}, {"method": "r²SCAN-L", "program": "VASP 6.6.1", "notes": ["In our tests this functional took one or more elements, which it isn't run on, to energies that seem too low by over 0.1 eV per atom. A compound could do the same."], "values": {"formation energy": -0.299}, "volume_above_measured_percent": 9.6}, {"method": "SCAN", "program": "VASP 6.6.1", "values": {"formation energy": -0.276}, "volume_above_measured_percent": 6.7}, {"method": "r²SCAN+rVV10, corrected for spin–orbit coupling", "program": "our DFT code", "structure_from": "r²SCAN+rVV10", "spin_orbit_shift_from": {"formation energy": "r²SCAN+rVV10+SOC in our DFT code"}, "values": {"formation energy": -0.288}, "vCPU_hours": 0.049, "longest_run": "Our DFT code, r²SCAN+rVV10+SOC single point with band energies (18 atoms, 15 k-points, bands at 13 k-points): 44 s on 4 vCPUs (Intel Xeon Platinum 8488C)"}, {"method": "r²SCAN, corrected for spin–orbit coupling", "program": "our DFT code", "structure_from": "r²SCAN", "spin_orbit_shift_from": {"formation energy": "r²SCAN+SOC in our DFT code"}, "values": {"formation energy": -0.293}, "vCPU_hours": 0.067, "longest_run": "Our DFT code, r²SCAN+SOC single point with band energies (18 atoms, 15 k-points, bands at 11 k-points): 15 s on 16 vCPUs (AMD EPYC)"}], "hybrid functionals": [{"method": "B3LYP", "program": "our DFT code", "caution": "Some of these results are doubtful; see the notes after them.", "values": {"formation energy": -0.267}, "volume_above_measured_percent": 37.7, "vCPU_hours": 1.5, "longest_run": "Our DFT code, B3LYP relaxation (18 atoms, 15 k-points, 15 steps): 3.5 min on 16 vCPUs (AMD EPYC)"}, {"method": "HSE06", "program": "our DFT code", "values": {"formation energy": -0.295}, "volume_above_measured_percent": 14.4, "vCPU_hours": 1.5, "longest_run": "Our DFT code, HSE06 relaxation (18 atoms, 15 k-points, 8 steps): 76 s on 16 vCPUs (AMD EPYC)"}, {"method": "HSE06", "program": "VASP 6.6.1", "values": {"formation energy": -0.295}, "volume_above_measured_percent": 14.8}, {"method": "HSE06+D3", "program": "our DFT code", "values": {"formation energy": -0.293}, "volume_above_measured_percent": -1.8, "vCPU_hours": 1.2, "H100_GPU_hours": 0.00084, "longest_run": "Our DFT code, HSE06 single point with band energies (18 atoms, 24 k-points, bands at 3 k-points): 1.9 min on 16 vCPUs (AMD EPYC)"}, {"method": "HSEsol", "program": "our DFT code", "values": {"formation energy": -0.286}, "volume_above_measured_percent": 1.8, "vCPU_hours": 4.3, "longest_run": "Our DFT code, HSEsol relaxation (18 atoms, 15 k-points, 7 steps): 8.2 min on 16 vCPUs (AMD EPYC)"}, {"method": "PBE0", "program": "our DFT code", "values": {"formation energy": -0.306}, "volume_above_measured_percent": 13.4, "vCPU_hours": 1.3, "longest_run": "Our DFT code, PBE0 relaxation (18 atoms, 15 k-points, 9 steps): 1.8 min on 16 vCPUs (AMD EPYC)"}, {"method": "r²SCAN0", "program": "our DFT code", "values": {"formation energy": -0.364}, "volume_above_measured_percent": 7.4, "vCPU_hours": 1.1, "longest_run": "Our DFT code, r²SCAN0 relaxation (18 atoms, 15 k-points, 7 steps): 76 s on 16 vCPUs (AMD EPYC)"}, {"method": "r²SCANh", "program": "our DFT code", "values": {"formation energy": -0.332}, "volume_above_measured_percent": 7.2, "vCPU_hours": 0.91, "longest_run": "Our DFT code, r²SCANh relaxation (18 atoms, 15 k-points, 5 steps): 81 s on 16 vCPUs (Intel Xeon)"}, {"method": "HSE06, corrected for spin–orbit coupling", "program": "our DFT code", "structure_from": "HSE06", "spin_orbit_shift_from": {"formation energy": "r²SCAN+SOC in our DFT code"}, "values": {"formation energy": -0.274}, "vCPU_hours": 1.5, "longest_run": "Our DFT code, HSE06+SOC single point with band energies (18 atoms, 9 k-points, bands at 2 k-points): 2.8 min on 32 vCPUs (AMD EPYC)"}]}, "without_a_value": [{"methods": ["AM05 in VASP"], "why": "It ran, and gave no value of this that we count. Its report says: Elemental S couldn't be calculated in AM05, so there is no formation energy."}], "notes_on_the_results": {"notes_on_several_methods": [{"methods": ["BLYP", "PBE", "revPBE", "RPBE", "BEEF-vdW", "vdW-DF2", "B3LYP"], "note": "Its relaxation moved far from the starting structure, so its bonding may differ from the real crystal's."}, {"methods": ["RPBE", "vdW-DF2", "LAK", "r²SCAN-L"], "note": "Its formation energy is from hcp Tl (space group P6_3/mmc), fcc Hg (space group Fm-3m, not its usual form) and orthorhombic S₈ (space group Fddd)."}]}}